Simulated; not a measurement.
{"formula": "TlHgCl3", "space_group": "Pnma", "property": "relaxed structure and ground state", "method": {"name": "rev-vdW-DF2", "program": "VASP 6.6.1", "in_general": "The crystal is relaxed with density functional theory in VASP, a plane-wave PAW code, using rev-vdW-DF2, a nonlocal van der Waals functional, with spin. DFT starts from a learned potential's guess (PET-MAD or PET-OMat) where that lies near the starting structure, and from the starting structure too where the guess goes far. A few collinear magnetic orders are tried wherever a moment survives, and the relaxation keeps the starting symmetry unless such an order lowers it. All this is at 0 K, for perfectly ordered crystals, without zero-point energy, spin–orbit coupling or a Hubbard U. VASP gives the energies, forces and stresses, and our own optimiser moves the atoms and the cell, with the stress corrected for the finite cutoff.", "caveats": ["Spin–orbit coupling, which is left out, may narrow this gap. In our tests on 202 insulators with thallium, pooled over methods from PBE and r²SCAN to hybrids and G₀W₀, it took 0.15 eV off the gap in the median, and up to 1.0."]}, "values": {"volume_Å3_per_atom": 27.75, "density_g_per_cm3": 6.12, "formation_energy_eV_per_atom": -0.912, "band_gap_eV": 2.43, "least_direct_gap_eV": 2.43, "magnetic_order": "none"}, "structure": {"cell": {"a": 9.099, "b": 4.332, "c": 14.079}, "sites": [["Tl", "4c", 0.0546, 0.25, 0.168], ["Hg", "4c", 0.328, 0.25, 0.9504], ["Cl", "4c", 0.2244, 0.25, 0.7912], ["Cl", "4c", 0.3449, 0.25, 0.5143], ["Cl", "4c", 0.4561, 0.25, 0.1043]], "relaxed_in": "rev-vdW-DF2", "starting_structure": "a calculated one from the Materials Project", "before_relaxation": {"space_group": "Pnma", "cell": {"a": 9.248, "b": 4.37, "c": 14.073}, "sites": [["Tl", "4c", 0.048, 0.25, 0.1662], ["Hg", "4c", 0.3273, 0.25, 0.9534], ["Cl", "4c", 0.2277, 0.25, 0.7953], ["Cl", "4c", 0.3445, 0.25, 0.5162], ["Cl", "4c", 0.4571, 0.25, 0.1034]]}}, "notes_on_the_results": {"notes": ["Relaxed TlHgCl₃: space group Pnma, 20 atoms in the primitive cell, 27.75 Å³ per atom, 6.12 g/cm³", "Neighbours: Tl has 9 Cl at 3.20 to 3.76 Å. Hg has 6 Cl (2 at 2.43 to 2.46 and 4 at 2.82 to 3.02 Å, the nearest two 175° apart). Cl1 has 1 Hg at 2.43 Å and 4 Tl (2 at 3.39 and 2 at 3.43 Å). Cl2 has 2 Hg at 2.82 Å (100° apart) and 3 Tl at 3.20 Å. Cl3 has 3 Hg (1 at 2.46 and 2 at 3.02 Å) and 2 Tl at 3.33 and 3.76 Å. The shortest Tl–Hg distance is 3.95 Å.", "Formation energy: −0.912 eV per atom, from hcp Tl (space group P6_3/mmc), β-Hg (space group I4/mmm; rev-vdW-DF2 puts this form 18 meV per atom lower than α-Hg) and Cl₂ molecules.", "Magnetism: no moments survive from a start with parallel spins.", "Band gap (rev-vdW-DF2): 2.43 eV, direct, at the zone-boundary point k = (0, 0, 0.5). Spin–orbit coupling, which is left out, may narrow this gap. In our tests on 202 insulators with thallium, pooled over methods from PBE and r²SCAN to hybrids and G₀W₀, it took 0.15 eV off the gap in the median, and up to 1.0. Here k is in the reciprocal axes of the conventional cell."]}, "run_times": {"this_calculation": ["VASP, rev-vdW-DF2 single point (20 atoms, 12 k-points, spin-polarised, light settings): 2.1 min on 32 vCPUs (AMD EPYC).", "The learned potential PET-OMat, finite-difference Hessian to precondition DFT's relaxation, 2 runs (20 atoms): 12 to 14 s each on 4 vCPUs (AMD EPYC).", "VASP, rev-vdW-DF2 relaxation, 2 runs (20 atoms): 5.9 min (12 k-points, 4 steps) and 7.8 min (48 k-points, 3 steps) on 32 vCPUs (AMD EPYC).", "VASP, rev-vdW-DF2 single point with band energies (20 atoms, 16 k-points, bands at 86 k-points): 9.1 min on 32 vCPUs (AMD EPYC).", "Together these used 13 vCPU-hours."]}}